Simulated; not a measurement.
{"step": "AlCpI2* → AlI2* + (Cp)*", "abbreviations": {"Cp": "cyclopentadienyl, C5H5"}, "face": "D0₂₃-ZrAl₃(110)", "about": "Part of a network of reactions for the thermal atomic layer deposition of ZrAl3 on itself. The slab was cut from the crystal at rev-vdW-DF2's lattice (a = 4.007, c = 17.296 Å), and is 8.6 Å thick, with its lowest 57% of atoms held and Al outermost. In rev-vdW-DF2 it had the lowest surface energy of 26 endings of 5 low-index faces that aren't polar, each in its smallest cell, at chemical potentials midway between those of the film's equilibria with its two neighbouring solids. In rev-vdW-DF2's tests of this slab with Cl, CO and an adatom, a finer k-mesh than the energies' moved an energy of adsorption by up to 0.03 eV (1.9%), a wider cell (where the site was the same) by 0.01 eV (0.7%), and more held layers by 0.05 eV (3.6%), where the percentages are of those energies' mean size. The film is taken to be this form of the crystal, though it may grow in another, or be amorphous.", "method": "Plane-wave PAW DFT in our DFT code. rev-vdW-DF2 made the structures and vibrations, from starts that learned potentials proposed, and r²SCAN+rVV10, optB88-vdW and RPBE are single points on those structures. optB88-vdW is close kin to rev-vdW-DF2, so their agreement shows little, and RPBE has no dispersion, so it binds large fragments too weakly. A star marks what is adsorbed. Each fragment is alone in its cell on a clean face, where a film that grows is crowded and rough. Energies are electronic, with no zero-point energy unless they say so. The slab is Al66Zr18, with its lowest 48 atoms held, in a cell of 1.47 nm² by 25 Å, with a dipole correction. Its k-mesh is 2×2 shifted for structures and 3×3 shifted for energies, which are extrapolated from a Gaussian smearing of 0.2 eV. Each energy had a search for lower electronic states. rev-vdW-DF2's also tested for a magnet, and the other methods have spin only where it found one. Wavenumbers are with the slab held still, so by the reduced mass the stretch of a bond to one of its atoms is too low, by up to about half where that atom is much the lighter. Reactants and products are each at their lowest found, and apart, from runs that aren't among those timed here. Free molecules and solids were relaxed in rev-vdW-DF2 too, in cells and meshes of their own, and each method has one cutoff for them and the slab. Atoms count as bonded within 1.22 times the sum of their covalent radii plus 0.1 Å, and hollows of different stacking aren't told apart.", "search": "The learned potential PET-MAD began 32 scans, and refined the lowest, which it also tried at 24 other places. Another learned potential climbed from 32 copies of the lowest tops. DFT tried 2 of the lowest paths, and a lower one may exist. Moves between sites and conformers are taken to be faster than the step. One calculator jumped between all these structures, which is the likely cause of any warning on its trajectory's energy.", "known_errors": ["Against 15 barriers of small molecules on Ru, Rh, Ir and NiAl, derived from measurements (three are those of functionals that match molecular beams, one of them RPBE), the mean absolute error was 0.41 eV (46% of the mean size) in rev-vdW-DF2, 0.50 (55%) in r²SCAN+rVV10, 0.35 (39%) in optB88-vdW and 0.16 (18%) in RPBE. On average rev-vdW-DF2 put the 7 from the gas 0.56 eV (77%) too low, the 5 splittings on the surface 0.29 eV (31%) too low and the 3 recombinations 0.28 eV (22%) too high. In rev-vdW-DF2, 29 differences between them of over 0.2 eV (0.87 on average) were 58% off, and 86% had the right sign. So rev-vdW-DF2 missed our pass mark (0.2 eV and 25%, with differences under 50% off and 85% right in sign). RPBE met it. Trends between faces are barely tested. No measured case had a halogen, a precursor or a large ligand, or was on Mo or a silicide.", "In all 26 whole reactions that were checked against tabulated enthalpies (of metal halides, carbonyls and RuO₄), all four methods put the way from the gaseous precursor to the film too far uphill, by a mean 1.6 to 1.9 eV a molecule (47% to 57% of the mean size). Their spread doesn't show this error, and how it's shared among the steps is unknown.", "A random 162 steps were searched again on PET-MAD alone, about three times as hard and from another seed. In rev-vdW-DF2 its top was over 0.1 eV lower (about 14% of a typical barrier) in 24, and that much higher in 11. Only 10 of the lower ones were converged saddles that lead to the products, and those were at most 0.5 eV lower.", "As a test of the program alone, VASP made r²SCAN+rVV10 single points on the same structures for 1099 steps of smaller fragments without spin. Its barriers differed from our DFT code's by a mean 0.004 eV (0.6% of their mean size), and by at most 0.03."], "outcome": "The top is a saddle that was converged on DFT's forces, with a negative curvature along its mode. DFT relaxations from its two sides gave the structures before and after it. Those could stop at 0.05 eV/Å, so either may be a shelf and no true minimum.", "top_above_the_reactants_eV": {"r²SCAN+rVV10": 0.43, "optB88-vdW": 0.4, "RPBE": 0.42}, "top_above_the_free_molecule_eV": {"rev-vdW-DF2": -2.09, "r²SCAN+rVV10": -2.0, "optB88-vdW": -2.08, "RPBE": -0.67, "range": "1.42 eV, 83% of their mean size (0.09 eV without RPBE)", "signs": "agree"}, "reaction_energy_eV": {"rev-vdW-DF2": -0.1, "r²SCAN+rVV10": -0.12, "optB88-vdW": -0.1, "RPBE": -0.32, "range": "0.22 eV, 138% of their mean size (0.02 eV without RPBE)", "signs": "agree"}, "rates": {"about": "By transition-state theory, at kT/h over the highest in free energy of the top and the two sides, with no tunnelling, diffusion or count of equivalent paths. Where two fragments meet, a constant is per site, and is to be multiplied by both coverages. The adsorbate's atoms vibrate harmonically on a rigid slab, with imaginary modes and those under 50 cm⁻¹ raised to that, which understates the entropy of what is loosely bound.", "°C": [200, 300, 400], "forward": {"rev-vdW-DF2_zero_point_change_to_the_top_eV": -0.03, "rev-vdW-DF2_prefactor_over_the_top_at_300_°C_per_s": "2.4e+12", "log10_rate_constant_per_s": {"rev-vdW-DF2": [8.5, 9.2, 9.7], "r²SCAN+rVV10": [8.1, 8.9, 9.4], "optB88-vdW": [8.5, 9.2, 9.6], "RPBE": [8.2, 9.0, 9.5], "range": [0.4, 0.3, 0.3], "range_without_RPBE": [0.4, 0.3, 0.3]}}, "backward": {"rev-vdW-DF2_zero_point_change_to_the_top_eV": -0.02, "rev-vdW-DF2_prefactor_over_the_top_at_300_°C_per_s": "9.5e+11", "log10_rate_constant_per_s": {"rev-vdW-DF2": [6.9, 7.8, 8.4], "r²SCAN+rVV10": [6.4, 7.3, 8.0], "optB88-vdW": [6.9, 7.8, 8.4], "RPBE": [4.3, 5.6, 6.6], "range": [2.6, 2.2, 1.8], "range_without_RPBE": [0.5, 0.5, 0.4]}}, "from_the_gas": {"about": "Of an ideal gas that is trapped at every collision, and then either leaves or takes this step, on 15 sites a nm².", "collisions_per_site_and_s_at_10_Pa": [4300.0, 3900.0, 3600.0], "log10_chance_per_collision": {"rev-vdW-DF2": [0.0, 0.0, 0.0], "r²SCAN+rVV10": [0.0, 0.0, 0.0], "optB88-vdW": [0.0, 0.0, 0.0], "RPBE": [0.0, -0.2, -0.6], "range": [0.0, 0.2, 0.6], "range_without_RPBE": [0.0, 0.0, 0.0]}}}, "in_rev-vdW-DF2": {"apart": {"AlCpI2*": "Al to 4 Al and 1 Zr; I to 1 Al (×2)", "AlI2*": "Al to 4 Al and 1 Zr; I to 1 Al (×2)", "(Cp)*": "C to 1 Al (×2)"}, "along_the_path": {"before": {"eV_against_the_top_on_the_structures_mesh": -0.03, "parting_Al1–C2_Å": 2.19, "bonded": "Al to 3 Al and 1 Zr; C to 1 Al; I to 1 Al (×2)"}, "top": {"eV_against_the_top_on_the_structures_mesh": 0.0, "parting_Al1–C2_Å": 2.36, "bonded": "Al to 3 Al and 1 Zr; C to 1 Al; I to 1 Al (×2)"}, "after": {"eV_against_the_top_on_the_structures_mesh": -0.22, "parting_Al1–C2_Å": 3.43, "bonded": "Al to 3 Al and 1 Zr; C to 1 Al (×3); I to 1 Al (×2)"}}, "at_the_top": {"bonds_to_the_slab_Å": {"Al1–Al(s)": [2.72, 2.9, 3.05], "Al1–Zr(s)": [2.78], "C6–Al(s)": [2.5], "I12–Al(s)": [2.82], "I13–Al(s)": [2.97]}, "own_bonds_Å": {"Al1–C2": 2.36, "C2–C4": 1.45, "C4–C6": 1.4, "C6–C8": 1.44, "C2–C10": 1.46, "C8–C10": 1.38, "Al1–I12": 2.81, "Al1–I13": 2.69}, "bader_charge_e": -1.28, "bader_charges_e": {"Al1": 0.9, "C2": -0.48, "C4": -0.14, "C6": -0.22, "C8": -0.04, "C10": -0.09, "I12": -0.71, "I13": -0.71}, "work_function_eV": {"clean": 4.21, "with_it": 4.31}, "d_band_centre_of_the_bonded_atoms_when_clean_eV": 1.24, "largest_move_of_a_slab_atom_Å": 0.13, "wavenumbers_cm-1": "15i 24 38 49 68 70 87 98 114 125 148 169 205 253 276 554 568 720 729 754 810 826 854 874 952 987 1041 1055 1099 1193 1282 1365 1389 1462 2940 3094 3116 3124 3136", "structure_Å": "Al1 0.00 0.00 1.26; C2 -2.13 -0.13 2.28; H3 -1.30 -0.17 3.01; C4 -2.95 -1.33 2.20; H5 -2.56 -2.34 2.22; C6 -4.29 -0.94 2.27; H7 -5.14 -1.62 2.35; C8 -4.35 0.49 2.41; H9 -5.27 1.07 2.48; C10 -3.06 0.99 2.42; H11 -2.77 2.03 2.56; I12 0.86 -2.13 2.87; I13 0.57 2.22 2.67; Zr(s) 0.49 0.03 -1.47; Al(s) 1.03 -2.44 0.07; Al(s) -2.17 0.60 -0.27; Al(s) -0.06 2.67 -0.20; Al(s) -4.08 -1.41 -0.18"}}, "notes": ["No barrier was sought between the gas and its adsorbed state."], "run_times": ["a search for a fragment's poses with the learned potential PET-MAD (97 atoms): 716 s on 16 vCPUs (AMD EPYC).", "a search for a step's saddles with the learned potential PET-MAD (97 atoms): 4,344 s on 16 vCPUs (Intel Xeon).", "rev-vdW-DF2 search for a saddle and its ends in our DFT code, with the learned potential PET-MAD choosing the steps (97 atoms): 1,432 s on 16 vCPUs (Intel Xeon).", "rev-vdW-DF2 relaxation of a slab in our DFT code (84 atoms): 34 s on 16 vCPUs (Intel Xeon).", "rev-vdW-DF2 single point on a slab in our DFT code, with a search for lower electronic states, 3 runs (84 to 97 atoms): 63 to 330 s each on 16 vCPUs (AMD EPYC, Intel Xeon).", "r²SCAN+rVV10 single point on a slab in our DFT code, with a search for lower electronic states, 2 runs (84 to 97 atoms): 99 to 103 s each on 16 vCPUs (AMD EPYC).", "optB88-vdW single point on a slab in our DFT code, with a search for lower electronic states, 2 runs (84 to 97 atoms): 41 to 56 s each on 16 vCPUs (AMD EPYC).", "RPBE single point on a slab in our DFT code, with a search for lower electronic states, 2 runs (84 to 97 atoms): 31 to 88 s each on 16 vCPUs (AMD EPYC, Intel Xeon).", "searches for saddles and their ends with a learned potential, and not DFT (97 atoms): 53 s on one shared H100.", "rev-vdW-DF2 force constants of an adsorbate by finite differences in our DFT code, 3 runs (97 atoms): 386 to 912 s each on 16 vCPUs (AMD EPYC, Intel Xeon)."]}